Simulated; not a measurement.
{"formula": "CsTl2Zn2Cl7", "space_group": "R32", "property": "spin–orbit splittings at the band edges", "method": {"name": "r²SCAN with spin–orbit coupling", "program": "dft", "known_error": "In our tests on 11 semiconductors with no atom heavier than tellurium, r²SCAN's split-off energies were typically 5% under the measured ones (in Carrier and Wei, arXiv:cond-mat/0403409), while its gaps are usually too narrow, and its spin splittings have had only one test against measurement (Sakano et al., arXiv:1205.3005)."}, "notes": ["The bands, and so the gap, were made self-consistent with spin–orbit coupling, with no atom moved.", "Coordinates of k are in the reciprocal axes of the conventional cell.", "The remaining notes are on the crystal's structure and ground state.", "Without spin–orbit coupling, the gap in r²SCAN+rVV10 of a halide of Tl or Pb is typically about 10% too narrow.", "With spin–orbit coupling a gap in r²SCAN+rVV10 is usually too narrow, so it needn't be nearer the real one than the gap without."], "structure": {"cell": {"a": 6.581, "c": 32.316}, "sites": [["Cs", "3a", 0, 0, 0], ["Tl", "6c", 0, 0, 0.1907], ["Zn", "6c", 0, 0, 0.4269], ["Cl", "3b", 0, 0, 0.5], ["Cl", "18f", -0.005, 0.3436, 0.079]], "relaxed_in": "r²SCAN+rVV10", "starting_structure": "a calculated one from the Alexandria database"}, "values": {"r²SCAN_gap_without_the_coupling_eV": 4.22, "r²SCAN_gap_with_the_coupling_eV": 4.0, "valence_top_at": "near k = (0.03, 0.01, 0)", "conduction_bottom_at": "near k = (0.33, 0.33, 0.5)", "valence_spin_splitting_meV": 6, "valence_spin_splitting_coefficient_α_eV_Å": 0.08, "conduction_spin_splitting_meV": 11}, "ground_state": {"method": "r²SCAN+rVV10", "program": "dft", "energy_above_hull_meV_per_atom": 83, "magnetic_order": "none"}, "notes_on_the_results": {"notes": ["Without the coupling, neither edge is a threefold level that lies clear of the other bands, so no split-off energy is given.", "Spins at the valence edge: the band's two branches lie 5.6 meV apart. The edge lies 0.035 Å⁻¹ from Γ, where time reversal makes them meet, and 1.2 meV higher than the band there. Near Γ they part by 2αk, with a linear coefficient α of 0.08 eV Å across [0 0 1] and next to nothing along it. The spins point towards the point or away from it, in a radial pattern. Their component along any one axis makes up at most 50% of their squared length, with each direction of k weighted by its splitting squared. Rashba's pattern makes up 0% of the spins' squared length, with the same weights.", "Spins at the conduction edge: the band's two branches lie 11 meV apart. The edge is a valley away from the k-points at which time reversal makes them meet, so it has no linear coefficient. Of such points the band comes nearest to the edge at the zone-boundary point k = (0, 0, 1.5), 51 meV higher, near which its branches part by 2αk, with α of 0.10 eV Å in every direction."]}, "run_times": {"this_property": ["r²SCAN single point, 2 runs (12 atoms): 12 s (36 k-points) and 21 s (108 k-points) on 4 vCPUs (Intel Xeon).", "r²SCAN single point with band energies, 3 runs (12 atoms, 36 k-points): from 24 s (bands at 23 k-points) to 37 s (bands at 40 k-points) on 4 vCPUs (Intel Xeon), summing to 95 s.", "r²SCAN+SOC single point with band energies (12 atoms, 36 k-points, with a search for the band edges over many further k-points): 19 s on 16 vCPUs (AMD EPYC).", "Together these used 14 vCPU-minutes."]}}